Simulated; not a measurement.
{"formula": "RbSnP", "space_group": "P6_3mc", "property": "effective masses", "method": {"name": "r²SCAN+rVV10 without spin–orbit coupling or phonons, as the bare bands' conductivity masses, averaged over each edge's carriers at 300 K", "program": "The DFT code and BoltzTraP2 26.3.1", "known_error": "In our tests against HSE06 with spin–orbit coupling, r²SCAN's mean masses were 8% off for the electrons of 12 semiconductors and 13% off for the holes of nine, which were mostly too light."}, "notes": ["A carrier's mass is the harmonic mean over directions.", "The distance to the next band is the least at one k-point, among the states within 0.1 eV of the edge."], "caution": "The crystal's structure or ground state is in some doubt; see the notes after the results.", "structure": {"cell": {"a": 4.024, "c": 13.229}, "sites": [["Rb", "2b", "1/3", "2/3", 0], ["Sn", "2a", 0, 0, 0.2263], ["P", "2b", "1/3", "2/3", 0.3207]], "relaxed_in": "r²SCAN+rVV10", "starting_structure": "a calculated one, made by putting other elements into a structure from the Materials Project or the Crystallography Open Database and relaxing it with the learned potential PET-OMat"}, "values": {"electron_mass_mₑ": 0.19, "electron_masses_by_direction_mₑ": {"in the ab plane": 0.17, "along c": 0.25}, "electron_density_of_states_mass_mₑ": 0.19, "effective_density_of_conduction_states_at_300_K_per_cm3": 2.1e+18, "conduction_bottom_at": "Γ", "distance_to_the_next_conduction_band_eV": 0.5, "hole_mass_mₑ": 0.44, "hole_masses_by_direction_mₑ": {"in the ab plane": 1.9, "along c": 0.17}, "hole_density_of_states_mass_mₑ": 1.1, "effective_density_of_valence_states_at_300_K_per_cm3": 2.9e+19, "valence_top_at": "Γ", "distance_to_the_next_valence_band_eV": 0.85}, "ground_state": {"method": "r²SCAN+rVV10", "program": "dft", "energy_above_hull_meV_per_atom": 0, "magnetic_order": "none"}, "notes_on_the_results": {"notes": ["The remaining notes are on the crystal's structure and ground state.", "At its size, the gap in r²SCAN+rVV10 is typically 20 to 40% too narrow, by our tests, and can be under half the real one."]}, "run_times": {"this_property": ["r²SCAN+rVV10 single point with band energies, 4 runs (6 atoms, 72 k-points): from 7 s (bands at 1 k-point) to 19 s (bands at 124 k-points) on 4 vCPUs (Intel Xeon), summing to 51 s.", "r²SCAN+rVV10 single point with band energies, 3 runs (6 atoms, 72 k-points): from 6 s (bands at 320 k-points) to 8 s (bands at 144 k-points) on 16 vCPUs, summing to 21 s.", "BoltzTraP2, band interpolation and Boltzmann transport (6 atoms, 3 bands, 328 irreducible k-points): 33 s on 4 vCPUs (AMD EPYC).", "Together these used 11 vCPU-minutes."]}}